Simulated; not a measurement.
{"formula": "La5Sn2C2", "space_group": "Pbam", "property": "Bader charges", "method": {"name": "r²SCAN, with Bader's analysis of the density", "program": "our DFT code", "known_error": "In our tests on over 100 crystals, our DFT code's and VASP's mean charges of an element differed by 0.01 e in the median, and by about 0.3 e at most, in perchlorates, where our DFT code's match a calculation with all the electrons."}, "notes": ["Sites are numbered by element in the order of the structure's list, and are given only where an element's atoms differ by 0.05 e or more.", "A Bader charge is not an oxidation state: in a salt it's usually smaller, and in an alloy it also counts how the atoms share the space.", "Our own script averages the atoms' charges, and gives any maximum of the density on a bond between two like atoms of a non-metal or metalloid to those atoms.", "Electrons between the atoms, as in an electride, count as an atom's unless the density has a maximum there.", "The values leave out spin–orbit coupling.", "The remaining notes are on the crystal's structure and ground state.", "r²SCAN can give a metal moments that are too large, or that the real one lacks, and can choose the wrong order."], "values": {"mean_charges_e": {"La": 1.27, "Sn": -1.89, "C": -1.28}, "charges_of_unlike_sites_e": {"La1": 0.92, "La2": 1.42, "La3": 1.3}, "mean_basin_volumes_Å3": {"La": 27.0, "Sn": 43.3, "C": 17.0}}, "structure": {"cell": {"a": 8.627, "b": 13.323, "c": 4.449}, "sites": [["La", "2a", 0, 0, 0], ["La", "4g", 0.1664, 0.2935, 0], ["La", "4h", 0.162, 0.5579, 0.5], ["Sn", "4h", 0.0519, 0.8256, 0.5], ["C", "4g", 0.0403, 0.4559, 0]], "relaxed_in": "r²SCAN", "starting_structure": "a calculated one from the Open Quantum Materials Database"}, "ground_state": {"method": "r²SCAN", "program": "our DFT code", "energy_above_hull_meV_per_atom": 5, "magnetic_order": "antiferromagnetic"}, "run_times": {"this_property": ["Our DFT code, r²SCAN single point with Bader charges (36 atoms, 90 k-points, spin-polarised): 2.2 min on 16 vCPUs (AMD EPYC)."]}}